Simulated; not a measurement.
{"formula": "Rb3SmP2S8", "space_group": "P2_1", "property": "infrared spectrum", "method": {"name": "r²SCAN+rVV10, from the harmonic vibrations at Γ and the Born charges, with the response to a field in r²SCAN", "program": "our DFT code", "known_error": "In our tests of r²SCAN on 200 measured infrared and Raman lines of 41 crystals, half of the frequencies were within 1.6% and nine in ten within 7%, soft ones worst, but no intensity was compared with a measurement; none of those tests used our PAW files with 4f in the core."}, "notes": ["By symmetry, the optical modes are 41A + 40B, seen in both Raman and infrared spectra.", "Only a few kinds of bond are examined in naming a mode's motion, so it may also stretch others.", "The lines are at their harmonic, transverse frequencies. Stability away from Γ wasn't calculated. Intensities are areas, averaged over directions and for a mole of the formula as it's written. A relative one has the largest as 100. Brackets give the direction of the field that is absorbed. Only the main shares of the kinetic energy are given.", "The remaining notes are on the crystal's structure and ground state.", "Sm is calculated as trivalent, with its 4f electrons held in the core, so their moment and levels are left out. Its PAW file is pslibrary's, regenerated with an added f projector that was set by agreement with VASP.", "Sm's empty 4f level may really lie below the conduction band, and narrow the gap.", "The gap in r²SCAN+rVV10 is usually too narrow, unless a real 4f level lies inside it."], "values": {"infrared_active_lines": 81, "strongest_line_cm-1": 607, "its_intensity_km_per_mol": 595, "total_intensity_km_per_mol": 3574, "highest_polar_longitudinal_frequency_cm-1": 627, "lines": [{"frequency_cm-1": 35, "symmetry": "B (⊥ b)", "relative_intensity": 0, "raman_active": true, "kinetic_energy": "Rb 80%, S 15%"}, {"frequency_cm-1": 36, "symmetry": "A (∥ b)", "relative_intensity": 0, "raman_active": true, "kinetic_energy": "Rb 82%, S 17%"}, {"frequency_cm-1": 40, "symmetry": "B (⊥ b)", "relative_intensity": 0, "raman_active": true, "kinetic_energy": "Rb 51%, S 30%"}, {"frequency_cm-1": 41, "symmetry": "A (∥ b)", "relative_intensity": 0, "raman_active": true, "kinetic_energy": "Rb 69%, S 22%"}, {"frequency_cm-1": 43, "symmetry": "B (⊥ b)", "relative_intensity": 1, "raman_active": true, "kinetic_energy": "Rb 67%, S 23%"}, {"frequency_cm-1": 44, "symmetry": "A (∥ b)", "relative_intensity": 0, "raman_active": true, "kinetic_energy": "Rb 82%, S 15%"}, {"frequency_cm-1": 48, "symmetry": "B (⊥ b)", "relative_intensity": 2, "raman_active": true, "kinetic_energy": "Rb 85%"}, {"frequency_cm-1": 50, "symmetry": "A (∥ b)", "relative_intensity": 0, "raman_active": true, "kinetic_energy": "Rb 42%, S 38%"}, {"frequency_cm-1": 55, "symmetry": "A (∥ b)", "relative_intensity": 0, "raman_active": true, "kinetic_energy": "Rb 58%, S 25%"}, {"frequency_cm-1": 62, "symmetry": "A (∥ b)", "relative_intensity": 1, "raman_active": true, "kinetic_energy": "Rb 69%, S 22%"}, {"frequency_cm-1": 62, "symmetry": "B (⊥ b)", "relative_intensity": 0, "raman_active": true, "kinetic_energy": "Rb 77%, S 21%"}, {"frequency_cm-1": 66, "symmetry": "A (∥ b)", "relative_intensity": 0, "raman_active": true, "kinetic_energy": "Rb 58%, S 27%"}, {"frequency_cm-1": 67, "symmetry": "A (∥ b)", "relative_intensity": 1, "raman_active": true, "kinetic_energy": "Rb 68%, S 22%"}, {"frequency_cm-1": 68, "symmetry": "B (⊥ b)", "relative_intensity": 2, "raman_active": true, "kinetic_energy": "Rb 72%, S 17%"}, {"frequency_cm-1": 71, "symmetry": "B (⊥ b)", "relative_intensity": 0, "raman_active": true, "kinetic_energy": "Rb 50%, S 27%, Sm 16%"}, {"frequency_cm-1": 73, "symmetry": "A (∥ b)", "relative_intensity": 0, "raman_active": true, "kinetic_energy": "Rb 44%, Sm 29%, S 24%"}, {"frequency_cm-1": 75, "symmetry": "B (⊥ b)", "relative_intensity": 0, "raman_active": true, "kinetic_energy": "Sm 40%, Rb 35%, S 23%"}, {"frequency_cm-1": 79, "symmetry": "B (⊥ b)", "relative_intensity": 1, "raman_active": true, "kinetic_energy": "Rb 53%, S 30%"}, {"frequency_cm-1": 81, "symmetry": "A (∥ b)", "relative_intensity": 0, "raman_active": true, "kinetic_energy": "Rb 65%, S 17%"}, {"frequency_cm-1": 88, "symmetry": "A (∥ b)", "relative_intensity": 0, "raman_active": true, "kinetic_energy": "S 47%, Rb 41%"}, {"frequency_cm-1": 91, "symmetry": "B (⊥ b)", "relative_intensity": 1, "raman_active": true, "kinetic_energy": "S 58%, Rb 31%"}, {"frequency_cm-1": 93, "symmetry": "A (∥ b)", "relative_intensity": 2, "raman_active": true, "kinetic_energy": "S 57%, Rb 30%"}, {"frequency_cm-1": 94, "symmetry": "B (⊥ b)", "relative_intensity": 2, "raman_active": true, "kinetic_energy": "S 64%, Rb 24%"}, {"frequency_cm-1": 97, "symmetry": "B (⊥ b)", "relative_intensity": 4, "raman_active": true, "kinetic_energy": "Rb 73%, S 15%"}, {"frequency_cm-1": 97, "symmetry": "A (∥ b)", "relative_intensity": 2, "raman_active": true, "kinetic_energy": "Rb 41%, S 32%, Sm 22%"}, {"frequency_cm-1": 102, "symmetry": "B (⊥ b)", "relative_intensity": 10, "raman_active": true, "kinetic_energy": "S 51%, Rb 39%"}, {"frequency_cm-1": 104, "symmetry": "A (∥ b)", "relative_intensity": 10, "raman_active": true, "kinetic_energy": "S 63%, Rb 16%"}, {"frequency_cm-1": 105, "symmetry": "A (∥ b)", "relative_intensity": 6, "raman_active": true, "kinetic_energy": "S 50%, Rb 24%, Sm 16%"}, {"frequency_cm-1": 107, "symmetry": "B (⊥ b)", "relative_intensity": 5, "raman_active": true, "kinetic_energy": "S 60%, Rb 24%"}, {"frequency_cm-1": 112, "symmetry": "A (∥ b)", "relative_intensity": 0, "raman_active": true, "kinetic_energy": "S 66%, Rb 22%"}, {"frequency_cm-1": 116, "symmetry": "A (∥ b)", "relative_intensity": 0, "raman_active": true, "kinetic_energy": "S 62%, Rb 22%"}, {"frequency_cm-1": 117, "symmetry": "B (⊥ b)", "relative_intensity": 5, "raman_active": true, "kinetic_energy": "S 64%, Rb 29%"}, {"frequency_cm-1": 121, "symmetry": "B (⊥ b)", "relative_intensity": 0, "raman_active": true, "kinetic_energy": "S 72%, Rb 15%"}, {"frequency_cm-1": 125, "symmetry": "B (⊥ b)", "relative_intensity": 1, "raman_active": true, "kinetic_energy": "S 74%", "motion": "shifts PS₄ groups"}, {"frequency_cm-1": 126, "symmetry": "A (∥ b)", "relative_intensity": 1, "raman_active": true, "kinetic_energy": "S 77%"}, {"frequency_cm-1": 135, "symmetry": "A (∥ b)", "relative_intensity": 6, "raman_active": true, "kinetic_energy": "S 82%"}, {"frequency_cm-1": 141, "symmetry": "B (⊥ b)", "relative_intensity": 4, "raman_active": true, "kinetic_energy": "S 81%"}, {"frequency_cm-1": 142, "symmetry": "A (∥ b)", "relative_intensity": 0, "raman_active": true, "kinetic_energy": "S 71%, P 23%", "motion": "shifts PS₄ groups"}, {"frequency_cm-1": 146, "symmetry": "A (∥ b)", "relative_intensity": 7, "raman_active": true, "kinetic_energy": "S 77%", "motion": "turns PS₄ groups"}, {"frequency_cm-1": 149, "symmetry": "B (⊥ b)", "relative_intensity": 0, "raman_active": true, "kinetic_energy": "S 84%", "motion": "turns PS₄ groups"}, {"frequency_cm-1": 154, "symmetry": "B (⊥ b)", "relative_intensity": 28, "raman_active": true, "kinetic_energy": "S 52%, Sm 35%"}, {"frequency_cm-1": 156, "symmetry": "A (∥ b)", "relative_intensity": 0, "raman_active": true, "kinetic_energy": "S 62%, Sm 30%", "motion": "stretches Sm–S"}, {"frequency_cm-1": 162, "symmetry": "B (⊥ b)", "relative_intensity": 15, "raman_active": true, "kinetic_energy": "S 48%, Sm 34%, P 16%"}, {"frequency_cm-1": 184, "symmetry": "B (⊥ b)", "relative_intensity": 0, "raman_active": true, "kinetic_energy": "S 93%", "motion": "turns PS₄ groups"}, {"frequency_cm-1": 186, "symmetry": "A (∥ b)", "relative_intensity": 0, "raman_active": true, "kinetic_energy": "S 80%", "motion": "stretches Sm–S"}, {"frequency_cm-1": 204, "symmetry": "A (∥ b)", "relative_intensity": 3, "raman_active": true, "kinetic_energy": "S 92%", "motion": "bends PS₄ groups"}, {"frequency_cm-1": 206, "symmetry": "B (⊥ b)", "relative_intensity": 2, "raman_active": true, "kinetic_energy": "S 92%", "motion": "bends PS₄ groups"}, {"frequency_cm-1": 208, "symmetry": "B (⊥ b)", "relative_intensity": 1, "raman_active": true, "kinetic_energy": "S 93%", "motion": "bends PS₄ groups"}, {"frequency_cm-1": 208, "symmetry": "A (∥ b)", "relative_intensity": 5, "raman_active": true, "kinetic_energy": "S 90%", "motion": "bends PS₄ groups"}, {"frequency_cm-1": 225, "symmetry": "A (∥ b)", "relative_intensity": 1, "raman_active": true, "kinetic_energy": "S 96%", "motion": "bends PS₄ groups"}, {"frequency_cm-1": 225, "symmetry": "B (⊥ b)", "relative_intensity": 0, "raman_active": true, "kinetic_energy": "S 96%", "motion": "bends PS₄ groups"}, {"frequency_cm-1": 236, "symmetry": "A (∥ b)", "relative_intensity": 0, "raman_active": true, "kinetic_energy": "S 90%", "motion": "bends PS₄ groups"}, {"frequency_cm-1": 238, "symmetry": "B (⊥ b)", "relative_intensity": 2, "raman_active": true, "kinetic_energy": "S 92%", "motion": "bends PS₄ groups"}, {"frequency_cm-1": 252, "symmetry": "A (∥ b)", "relative_intensity": 1, "raman_active": true, "kinetic_energy": "S 83%, P 16%", "motion": "bends PS₄ groups"}, {"frequency_cm-1": 252, "symmetry": "B (⊥ b)", "relative_intensity": 0, "raman_active": true, "kinetic_energy": "S 84%, P 15%", "motion": "bends PS₄ groups"}, {"frequency_cm-1": 262, "symmetry": "A (∥ b)", "relative_intensity": 0, "raman_active": true, "kinetic_energy": "S 85%", "motion": "bends PS₄ groups"}, {"frequency_cm-1": 263, "symmetry": "B (⊥ b)", "relative_intensity": 0, "raman_active": true, "kinetic_energy": "S 86%", "motion": "bends PS₄ groups"}, {"frequency_cm-1": 264, "symmetry": "A (∥ b)", "relative_intensity": 2, "raman_active": true, "kinetic_energy": "S 86%", "motion": "bends PS₄ groups"}, {"frequency_cm-1": 265, "symmetry": "B (⊥ b)", "relative_intensity": 0, "raman_active": true, "kinetic_energy": "S 85%", "motion": "bends PS₄ groups"}, {"frequency_cm-1": 275, "symmetry": "A (∥ b)", "relative_intensity": 9, "raman_active": true, "kinetic_energy": "S 87%", "motion": "bends PS₄ groups"}, {"frequency_cm-1": 281, "symmetry": "B (⊥ b)", "relative_intensity": 17, "raman_active": true, "kinetic_energy": "S 88%", "motion": "bends PS₄ groups"}, {"frequency_cm-1": 293, "symmetry": "A (∥ b)", "relative_intensity": 0, "raman_active": true, "kinetic_energy": "S 87%", "motion": "bends PS₄ groups"}, {"frequency_cm-1": 296, "symmetry": "B (⊥ b)", "relative_intensity": 5, "raman_active": true, "kinetic_energy": "S 89%", "motion": "bends PS₄ groups"}, {"frequency_cm-1": 305, "symmetry": "A (∥ b)", "relative_intensity": 0, "raman_active": true, "kinetic_energy": "S 91%", "motion": "bends PS₄ groups"}, {"frequency_cm-1": 306, "symmetry": "B (⊥ b)", "relative_intensity": 7, "raman_active": true, "kinetic_energy": "S 88%", "motion": "bends PS₄ groups"}, {"frequency_cm-1": 426, "symmetry": "A (∥ b)", "relative_intensity": 0, "raman_active": true, "kinetic_energy": "S 100%", "motion": "stretches P–S symmetrically"}, {"frequency_cm-1": 428, "symmetry": "B (⊥ b)", "relative_intensity": 0, "raman_active": true, "kinetic_energy": "S 100%", "motion": "stretches P–S symmetrically"}, {"frequency_cm-1": 429, "symmetry": "B (⊥ b)", "relative_intensity": 0, "raman_active": true, "kinetic_energy": "S 100%", "motion": "stretches P–S symmetrically"}, {"frequency_cm-1": 429, "symmetry": "A (∥ b)", "relative_intensity": 0, "raman_active": true, "kinetic_energy": "S 100%", "motion": "stretches P–S symmetrically"}, {"frequency_cm-1": 523, "symmetry": "A (∥ b)", "relative_intensity": 61, "raman_active": true, "kinetic_energy": "P 61%, S 39%", "motion": "stretches P–S antisymmetrically"}, {"frequency_cm-1": 524, "symmetry": "B (⊥ b)", "relative_intensity": 0, "raman_active": true, "kinetic_energy": "P 60%, S 39%", "motion": "stretches P–S antisymmetrically"}, {"frequency_cm-1": 539, "symmetry": "A (∥ b)", "relative_intensity": 5, "raman_active": true, "kinetic_energy": "P 63%, S 37%", "motion": "stretches P–S antisymmetrically"}, {"frequency_cm-1": 539, "symmetry": "B (⊥ b)", "relative_intensity": 29, "raman_active": true, "kinetic_energy": "P 62%, S 38%", "motion": "stretches P–S antisymmetrically"}, {"frequency_cm-1": 549, "symmetry": "A (∥ b)", "relative_intensity": 65, "raman_active": true, "kinetic_energy": "P 63%, S 37%", "motion": "stretches P–S antisymmetrically"}, {"frequency_cm-1": 549, "symmetry": "B (⊥ b)", "relative_intensity": 19, "raman_active": true, "kinetic_energy": "P 62%, S 38%", "motion": "stretches P–S antisymmetrically"}, {"frequency_cm-1": 555, "symmetry": "A (∥ b)", "relative_intensity": 35, "raman_active": true, "kinetic_energy": "P 62%, S 38%", "motion": "stretches P–S antisymmetrically"}, {"frequency_cm-1": 561, "symmetry": "B (⊥ b)", "relative_intensity": 40, "raman_active": true, "kinetic_energy": "P 62%, S 37%", "motion": "stretches P–S antisymmetrically"}, {"frequency_cm-1": 571, "symmetry": "B (⊥ b)", "relative_intensity": 64, "raman_active": true, "kinetic_energy": "P 63%, S 37%", "motion": "stretches P–S antisymmetrically"}, {"frequency_cm-1": 577, "symmetry": "A (∥ b)", "relative_intensity": 0, "raman_active": true, "kinetic_energy": "P 62%, S 37%", "motion": "stretches P–S antisymmetrically"}, {"frequency_cm-1": 607, "symmetry": "B (⊥ b)", "relative_intensity": 100, "raman_active": true, "kinetic_energy": "P 65%, S 35%", "motion": "stretches P–S antisymmetrically"}, {"frequency_cm-1": 612, "symmetry": "A (∥ b)", "relative_intensity": 0, "raman_active": true, "kinetic_energy": "P 66%, S 34%", "motion": "stretches P–S antisymmetrically"}]}, "structure": {"cell": {"a": 9.624, "b": 6.758, "c": 11.373, "beta": 89.37}, "sites": [["Rb", "2a", 0.0995, -0.001, 0.347], ["Rb", "2a", 0.1348, 0.4961, 0.0878], ["Rb", "2a", 0.3421, 0.5, 0.5657], ["Sm", "2a", 0.3888, 0.9792, 0.8493], ["P", "2a", 0.1302, 0.0018, 0.6857], ["P", "2a", 0.4067, 0.0192, 0.1607], ["S", "2a", 0.0564, 0.5072, 0.3917], ["S", "2a", 0.1497, 0.7523, 0.7891], ["S", "2a", 0.1585, 0.242, 0.7938], ["S", "2a", 0.2302, 0.9987, 0.0633], ["S", "2a", 0.3039, 0.9975, 0.5805], ["S", "2a", 0.3981, 0.2592, 0.2695], ["S", "2a", 0.433, 0.5748, 0.9557], ["S", "2a", 0.4307, 0.7703, 0.2591]], "relaxed_in": "r²SCAN+rVV10", "starting_structure": "a calculated one from the Materials Project"}, "ground_state": {"method": "r²SCAN+rVV10", "program": "our DFT code", "energy_above_hull_meV_per_atom": 0, "magnetic_order_without_4f_moments": "none"}, "notes_on_the_results": {"notes": ["The Born charges, as means over directions and each element's atoms, are 1.31 for Rb, 3.15 for Sm, 2.47 for P and −1.50 for S. A line's dipole needn't follow from the mean Born charges, since their principal values run from 1.03 to 1.65 for Rb, from 2.24 to 3.80 for Sm, from 1.51 to 3.40 for P and from −2.85 to −0.76 for S."]}, "run_times": {"this_property": ["Our DFT code, r²SCAN+rVV10 finite-difference Γ-point phonons with their ground state (28 atoms, 24 k-points): 1.7 h on 16 vCPUs (Intel Xeon).", "Our DFT code, r²SCAN DFPT permittivity and Born charges with their ground state (28 atoms, 24 k-points, 96-point k-mesh for the field's response in a reduced basis): 4.8 min on 16 vCPUs (AMD EPYC).", "Together these used 29 vCPU-hours."]}}